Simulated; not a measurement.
{"formula": "Pu2Te4O11Cl2", "space_group": "P-1", "property": "orbital make-up of the electronic states", "method": {"name": "r²SCAN+U (U = 1 eV on Pu), with Löwdin's projections of the states", "program": "dft", "known_error": "We haven't tested it with a U on an f shell, and without a U another choice of orbitals often changes a share by 10 to 60% of itself, and typically moves a centre by 0.1 eV, or by 0.3 for an early metal's d and 0.7 for a metal's p."}, "notes": ["The DFT code projects the states on free atoms' orbitals, made orthogonal by Löwdin's method, and our own script averages over energy, so counts and shares are approximate.", "A shell's centre is the mean energy of the middle 80% of its filled states, over all its element's atoms, and its marks are the means around their 10% and 90% points. Its count includes its share of the bonds, so a formally empty shell has one too.", "What a shell has below the lowest energy that is counted, as in the 2s bands of N, O and F, is left out, so its count can be short.", "Energies are from the valence-band top, and states are counted down to −12 eV, or −17 for Te 5s. A shell may have gaps between its marks, so its centre is a mean and needn't be a level. Weight in a distant band can pull a mark far out, and the centre too.", "The U lowers the filled states of the shell that it acts on and raises the empty ones, so these figures depend on its size.", "In reality the 5f states of Pu are much changed by spin–orbit coupling and by correlation, which are left out, so their figures are only a rough guide.", "The shares of the highest filled and the lowest empty state are means over any states that are degenerate with them. Those within 0.3 eV can differ, since a flatter band nearby can outweigh that state.", "The rest of the states lies in shells that aren't named, such as most elements' outer s, or in no orbital, as between the atoms. Most metals' empty p shells aren't projected on, so their neighbours' counts and shares take in part of that weight.", "The d shell of Pu is wide enough to take in part of the neighbours' states, so its weight in the filled states can be too high.", "These states are calculated without spin–orbit coupling, which would split Te 5p.", "The remaining notes are on the crystal's structure and ground state.", "r²SCAN+U can choose the wrong magnetic order, or give one to a crystal that really has none."], "caution": "The crystal's structure or ground state is in some doubt; see the notes after the results.", "values": {"filled_shells": {"Pu 6d": {"electrons_per_atom": 1.4, "centre_eV": -3.31, "lower_mark_eV": -5.8, "upper_mark_eV": -1.5}, "Pu 5f": {"electrons_per_atom": 4.7, "centre_eV": -1.3, "lower_mark_eV": -3.2, "upper_mark_eV": -0.3}, "Te 5s": {"electrons_per_atom": 1.4, "centre_eV": -8.22, "lower_mark_eV": -10.6, "upper_mark_eV": -1.2}, "Te 5p": {"electrons_per_atom": 1.9, "centre_eV": -4.18, "lower_mark_eV": -6.2, "upper_mark_eV": -1.2}, "Cl 3p": {"electrons_per_atom": 5.6, "centre_eV": -1.04, "lower_mark_eV": -2.8, "upper_mark_eV": -0.4}, "O 2p": {"electrons_per_atom": 4.9, "centre_eV": -2.64, "lower_mark_eV": -5.8, "upper_mark_eV": -0.9}}, "shares_within_0.3_eV_of_the_valence_band_top_percent": {"O 2p": 35, "Pu 5f": 28, "Cl 3p": 22, "Te 5p": 6, "Te 5s": 5, "Pu 6d": 1, "the rest": 3}, "shares_within_0.3_eV_of_the_conduction_band_bottom_percent": {"Pu 5f": 87, "O 2p": 7, "Te 5p": 2, "the rest": 3}, "shares_of_the_highest_filled_state_percent": {"Cl 3p": 37, "O 2p": 31, "Pu 5f": 12, "Te 5s": 10, "Te 5p": 7, "the rest": 3}, "shares_of_the_lowest_empty_state_percent": {"Pu 5f": 89, "O 2p": 4, "Te 5p": 3, "the rest": 3}}, "structure": {"cell": {"a": 8.105, "b": 9.655, "c": 10.562, "alpha": 110.36, "beta": 108.3, "gamma": 97.16}, "sites": [["Pu", "2i", 0.122, 0.3769, 0.3807], ["Pu", "2i", 0.3781, 0.1145, 0.1189], ["Te", "2i", -0.0021, 0.2688, 0.9956], ["Te", "2i", 0.2027, 0.0361, 0.74], ["Te", "2i", 0.2552, 0.5056, 0.7901], ["Te", "2i", 0.4729, 0.7498, 0.444], ["Cl", "2i", 0.0953, 0.863, 0.371], ["Cl", "2i", 0.3542, 0.5926, 0.1041], ["O", "2i", 0.0574, 0.8438, 0.6771], ["O", "2i", 0.0759, 0.6095, 0.8364], ["O", "2i", 0.1092, 0.4975, 0.6049], ["O", "2i", 0.1664, 0.2555, 0.1643], ["O", "2i", 0.1808, 0.9039, 0.0615], ["O", "2i", 0.1584, 0.1344, 0.913], ["O", "2i", 0.3135, 0.5736, 0.4124], ["O", "2i", 0.3303, 0.333, 0.5587], ["O", "2i", 0.4026, 0.0106, 0.8814], ["O", "2i", 0.4316, 0.6754, 0.8367], ["O", "2i", 0.4569, 0.163, 0.3513]], "relaxed_in": "r²SCAN+U (U = 1 eV on Pu)", "starting_structure": "a measured one from the Crystallography Open Database"}, "ground_state": {"method": "r²SCAN+U", "program": "dft", "energy_above_hull_meV_per_atom": 0, "magnetic_order": "ferrimagnetic", "kind_of_order_is_decided_in_this_method": false}, "notes_on_the_results": {"notes": ["The remaining notes are on the crystal's structure and ground state.", "The ground state's moments on plutonium are the spins alone, without the orbital moments that spin–orbit coupling brings. The real moments on plutonium, and their order, may be quite different, or they may vanish.", "The magnetic order is undecided, since the lowest states are too close to rank with confidence. Its opposed Pu moments are equal, as in an antiferromagnet, and it counts as ferrimagnetic only because no symmetry relates their sites.", "The gap depends on the order: in r²SCAN+U and on the same k-points, another state, with a net moment of 8.0 μB per formula unit, has a gap that is 0.16 eV narrower.", "The electrons with a U may settle in several states, and this is the lowest that a search found in this cell."]}, "run_times": {"this_property": ["r²SCAN+U single point with density of states (38 atoms, 36 k-points, 336-point k-mesh for the density of states, spin-polarised): 12 min on 16 vCPUs (Intel Xeon)."]}}